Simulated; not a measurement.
{"formula": "CuAlTeS", "space_group": "I2_12_12_1", "property": "large polarons", "method": {"name": "r²SCAN, by Fröhlich's model and Feynman's solution of it, from the band masses, the Born charges and the vibrations at Γ", "program": "dft", "known_error": "In our tests on six simple semiconductors and halides, the electrons' coupling lay within 20% of the value that follows from measurements in five (listed by Devreese, arXiv:cond-mat/0004497) and was half of it in CuCl (whose measured phonon we took from memory), and holes, edges of d or f bands and compounds of Pb, Bi or Po weren't tested."}, "notes": ["Spin–orbit coupling is left out. Where an edge is made of the levels of Te, other than s levels, it can change that carrier's mass severalfold, and the other values change with the mass.", "Masses are in electron masses, at the polar phonons' energy from each band edge, and α is the Fröhlich coupling. The model leaves out short-range forces, which can trap a carrier whatever its α.", "Here k is in the reciprocal vectors of the cell that is given.", "The remaining notes are on the crystal's structure and ground state.", "r²SCAN puts Cu's and Ag's filled d levels too high, so such a compound's gap is typically 0.6 to 1.1 eV too narrow, and can close."], "caution": "Some of these results are doubtful; see the notes after them.", "structure": {"cell": {"a": 5.676, "b": 5.689, "c": 11.198}, "sites": [["Cu", "4c", 0, 0.25, 0.1009], ["Al", "4c", 0, 0.25, 0.6105], ["Te", "4a", 0.2376, 0, 0.25], ["S", "4b", 0.25, 0.5139, 0]], "relaxed_in": "r²SCAN", "starting_structure": "a calculated one from the Open Quantum Materials Database"}, "values": {"electron_frohlich_coupling": 0.261, "electron_polaron_binding_meV": 11, "electron_polaron_mass_m_e": 0.27, "hole_frohlich_coupling": 0.39, "hole_polaron_binding_meV": 17, "hole_polaron_mass_m_e": 0.69, "mean_longitudinal_polar_phonon_meV": 43}, "ground_state": {"method": "r²SCAN", "program": "dft", "energy_above_hull_meV_per_atom": 71, "magnetic_order": "none"}, "notes_on_the_results": {"notes": ["ε∞ is 7.40 and ε₀ is 9.43, and 1/ε∞ − 1/ε₀, as a mean over directions, is 0.0290. The longitudinal polar modes that screen most lie between 29 and 52 meV.", "Electrons, at Γ: the conductivity mass is 0.26, and α uses ⟨√m⟩² = 0.25. Summed over the polar modes, α is 0.26, and with a mean phonon of 43 meV the length √(ħ/2mω) is 18.7 Å. The polaron is bound by 11.4 meV, and its mass is 0.27.", "Holes, at Γ: the conductivity mass is 0.64, and α uses ⟨√m⟩² = 0.56. Summed over the polar modes, α is 0.39, and with a mean phonon of 43 meV the length √(ħ/2mω) is 12.5 Å. The polaron is bound by 17.0 meV, and its mass is 0.69. By direction and band, the masses run from about 0.24 to 0.83 or more, so one mass stands for them only roughly. Another valley at the zone-boundary point k = (0.5, 0.5, 0), 0.05 eV further from the gap, is left out.", "Each band within 0.12 eV of an edge is calculated out to 0.4 Å⁻¹ from it, and interpolated smoothly between the calculated directions. The conductivity mass is from the carriers' mean squared speed in those bands, by Boltzmann's weights. Their kT is set to two fifths of the phonons' energy, so that a parabolic band's current would be carried at that energy.", "For the coupling and the range of masses, a band is taken as a parabola in each direction, which understates α and the polaron's mass where it flattens further out. Where it doesn't reach the phonons' energy, the parabola is fitted where it comes nearest to that, and is rough. In the coupling, a split-off band counts by its Boltzmann factor at 300 K, or is left out if it's over 0.04 eV away and flat in some direction. A polaron's mass is the conductivity mass times the factor that Feynman's whole solution gives for the ellipsoid that best fits its band.", "With so narrow a calculated gap, ε∞ and a light band's mass can be far off, and the polarons' values with them."]}, "run_times": {"this_property": ["r²SCAN DFPT Γ-point phonons, permittivity and Born charges with their ground state (8 atoms, 128 k-points, further k-points of its own for the field's response): 56 s on 16 vCPUs (AMD EPYC).", "r²SCAN single point with band energies, 3 runs (8 atoms, 48 k-points): from 11 s (bands at 20 k-points) to 20 s (bands at 56 k-points) on 4 vCPUs (AMD EPYC), summing to 43 s.", "Together these used 18 vCPU-minutes."]}}